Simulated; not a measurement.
{"film": "amorphous In–Ga oxide (In:Ga = 3:1)", "defect": "one added H", "method": "Plane-wave PAW DFT in VASP 6.6.1, with the potentials In_d, Ga_d_GW, Zn, O and H, at 450 eV, in a periodic amorphous cell of about 72 metal atoms, made self-consistent at the one k-point (¼, ¼, ¼). Each run begins with a rough one in PBEsol, which in a charged cell gives a BRMIX warning, as it starts from neutral atoms. Every run is a single point at a structure that r²SCAN relaxed in our DFT code, in a cell that a learned potential had quenched. A defect's structure is a minimum from a search about one site. It needn't be the lowest there, nor its charge the stable one. The cell has one defect for about 100 O, and a uniform background cancels any charge. Its O are matched to the perfect film's by the least movement, which also names any vacant site, and a distance from the defect is from the nearest of that site and its H. r²SCAN and LAK are meta-GGAs, and HSE06 is a screened hybrid. A quadrupole coupling, as NMR sees it, is C_Q = eQV_zz/h, where V_zz is the largest principal value in size of the electric field gradient at the nucleus, with the atoms at rest and no spin. η is that tensor's asymmetry, from 0 to 1, and near 1 the sign of C_Q means little. Q is 2.85783 for ²H, −25.58 for ¹⁷O, 772 for ¹¹⁵In, 107 for ⁷¹Ga and 122 for ⁶⁷Zn, in mb (Pyykkö, Mol. Phys. 116, 1328, 2018), the last good to 8%. The cores are frozen, so their polarisation is left out. The atoms described are any H, any hydroxyl's O, the nearest metal to any H on metal and, where electrons are trapped, the nearby metal or pair of metals whose spheres gain most s electrons in r²SCAN. Beside an H, those must also match the metals that hold the electrons in our DFT code. If that leaves no O or no metal, the most changed one is added, which is that within 4 Å whose 1s level the defect moves most, up or down. In, Ga and Zn count as bonded to O within 2.65, 2.35 and 2.5 Å, and to H within 2.45, 2.2 and 2.25, and H to O within 1.3.", "film's_making": "The film is modelled by 8 cubic, periodic and stoichiometric cells of 180 atoms, with no surface and no hydrogen of their own. A learned potential cooled each from a melt, at 10 K/ps from 1,900 to 700 K, at no pressure. r²SCAN relaxed the cells to zero pressure, though a cube keeps a shear stress of about 1 GPa, and aged them: it put a vacancy (neutral, and +2) or a proton at each O, or a hydride beside each metal atom, relaxed, undid that and relaxed again, and kept any form that was over 0.04 eV lower with no O–O or metal–metal bond. A wider search can still find lower ones. A sputtered or ALD film isn't made so, and its structure may differ.", "known_errors": "Against PySCF's r²SCAN with all electrons in 11 small molecules, the gradients at In, Ga and Zn were on average 10 to 12% too small with the usual potentials, and 2 to 4% with semicore ones, which free the next s and p shells. With either they were about 4% too small at O, and 3% too large at H. In four cells of amorphous InGaZnO₄, semicore potentials raised In's by 10%, Ga's by 9% and Zn's by 4%. No value here is corrected for that. In five defects' cells with the usual potentials, a cutoff of 600 eV or four k-points moved an element's in r²SCAN by under 1% on average. No larger cell was tried, and no second code has repeated a film.", "lab_check": "Against seven measured couplings of Zn, Ga and O in crystalline oxides and hydroxides, r²SCAN's median miss was 20%, which misses our bar of 15%, LAK's 20% and HSE06's 18%. r²SCAN's were 20 to 26% too small at three Ga, 43% at the one Zn, and up to 17% too large at three O. With semicore potentials, which we tried afterwards, its median miss was 18%. We found none at In or H, or in a film.", "series": "Quadrupole couplings: added H atoms in amorphous In–Ga oxide (In:Ga = 3:1)", "cell": {"name": "cell 1, site 148", "atoms_with_no_defect": "In54 Ga18 O108", "side_Å": 13.27, "film's_density_g/cm³": 6.51}, "charge": "−1", "hydrogen_is": "H on metal", "atoms_within_4_Å_of_the_defect_or_described_below,_by_their_numbers_in_this_cell,_xyz_in_Å": "H 180: 0.00 0.00 0.00; In 19: -0.79 -1.41 0.50; Ga 60: 1.19 1.93 -0.04; O 148: -0.61 2.10 -0.65; O 147: 2.09 0.49 -1.07; O 77: 1.98 0.91 1.54; O 90: 0.13 -2.35 -1.35; O 125: -0.63 -0.47 2.64; In 26: 1.32 -0.81 -2.52; O 105: 2.14 -2.12 0.79; O 173: -2.82 -1.47 -0.12; Ga 55: 1.04 0.15 3.04; Ga 63: -1.10 1.78 -2.48; O 115: -2.17 0.14 -2.53; O 74: 0.24 0.73 -3.29; In 43: 3.35 -0.36 0.45; In 37: -1.42 3.01 1.10; O 97: 0.82 3.24 1.36; O 114: -1.48 -2.96 1.78; O 126: 2.31 3.04 -1.18", "about_this_form": ["This form is a minimum in r²SCAN, but not in HSE06. Relaxing it in HSE06 in our DFT code led to another structure, with a move of 0.7 Å. All values here, HSE06's included, are at r²SCAN's structure.", "This form came from a search for H on metal, which usually isn't the lowest at this charge: in r²SCAN a hydroxyl beside a metal–metal bond is often lower.", "The film doesn't go back once this defect is undone, so its changes include a lasting rearrangement."], "nuclei": [{"nucleus": "²H of atom 180", "is": "an H on metal", "neighbours_(and_how_many_O_each_metal_has)": "In at 1.69 Å (4 O); nearest O at 2.28 and 2.39 Å", "C_Q_MHz": {"r²SCAN": 0.077, "LAK": 0.081, "HSE06": 0.077}, "η": {"r²SCAN": 0.11, "LAK": 0.11, "HSE06": 0.11}}, {"nucleus": "¹⁷O of atom 148", "is": "the most changed O within 4 Å", "neighbours_(and_how_many_O_each_metal_has)": "Ga at 1.91 Å (5 O), Ga at 1.92 Å (5 O), In at 2.13 Å (5 O); H at 2.28 Å", "from_the_defect_Å": 2.28, "in_the_perfect_film": "Ga at 1.93 Å (5 O), Ga at 1.93 Å (5 O), In at 2.13 Å (5 O)", "moved_from_there_Å": 0.38, "in_the_perfect_film_in_r²SCAN": {"C_Q_MHz": 5.32, "η": 0.61}, "C_Q_MHz": {"r²SCAN": 6.3, "LAK": 5.97, "HSE06": 6.54}, "η": {"r²SCAN": 0.27, "LAK": 0.27, "HSE06": 0.28}}, {"nucleus": "¹¹⁵In of atom 19", "is": "the nearest metal to an H on metal", "neighbours": "O at 2.12, 2.13, 2.27 and 2.34 Å; H at 1.69 Å; nearest metal In at 3.23 Å", "from_the_defect_Å": 1.69, "in_the_perfect_film": "O at 2.15, 2.17, 2.19, 2.22, 2.30 and 2.47 Å; nearest metal Ga at 3.38 Å", "moved_from_there_Å": 0.43, "in_the_perfect_film_in_r²SCAN": {"C_Q_MHz": 203, "η": 0.18}, "C_Q_MHz": {"r²SCAN": -534, "LAK": -526, "HSE06": -560}, "η": {"r²SCAN": 0.36, "LAK": 0.35, "HSE06": 0.35}}], "other_atoms_within_4_Å": {"columns": "the atom (and its neighbours), its distance from the defect in Å, C_Q in MHz in the perfect film in r²SCAN, the same here in r²SCAN, LAK and HSE06, and η here in r²SCAN", "rows": ["Ga 60 (5 O) 2.27 -14.2 -10.9 -11.0 -11.3 0.58", "O 147 (In2Ga2, was In3Ga) 2.39 2.58 -1.99 -1.94 -2.03 0.55", "O 77 (In2Ga2) 2.67 2.35 -2.68 -2.65 -2.65 0.37", "O 90 (In3Ga) 2.72 -3.19 -2.33 -2.23 -2.37 0.81", "O 125 (In3Ga, was In2Ga) 2.75 4.88 -3.22 -3.12 -3.23 0.68", "In 26 (6 O) 2.96 -243 338 336 353 0.84", "O 105 (In3, was In4) 3.12 0.94 3.00 2.73 3.23 0.26", "O 173 (In2Ga) 3.18 4.51 2.97 2.75 3.12 0.83", "Ga 55 (4 O) 3.22 35.2 26.9 26.9 27.8 0.88", "Ga 63 (5 O) 3.24 -17.8 14.6 14.6 14.9 0.97", "O 115 (InGa2) 3.34 3.99 4.75 4.50 4.90 0.57", "O 74 (In2Ga) 3.38 5.86 5.67 5.33 5.94 0.34", "In 43 (6 O) 3.40 166 148 146 157 0.83", "In 37 (5 O) 3.50 -157 -174 -171 -184 0.58", "O 97 (In3Ga, was In2Ga) 3.61 -3.94 -3.04 -2.89 -3.17 0.86", "O 114 (In4) 3.76 1.41 -1.52 -1.50 -1.52 0.75", "O 126 (InGa3, was Ga3) 4.00 3.72 1.87 1.77 1.94 0.58"]}, "run_times": ["r²SCAN ground state, with core levels and field gradients, in VASP, 2 runs (180 to 181 atoms): 640 to 1,121 s each on 16 vCPUs (AMD EPYC, Intel Xeon).", "LAK ground state, with core levels and field gradients, in VASP (181 atoms): 864 s on 16 vCPUs (Intel Xeon).", "HSE06 ground state, with core levels and field gradients, in VASP (181 atoms): 3,497 s on 16 vCPUs (Intel Xeon)."]}